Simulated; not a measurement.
{"formula": "CuCNH2S2", "space_group": "P2_12_12_1", "property": "spin–orbit splittings at the band edges", "method": {"name": "r²SCAN with spin–orbit coupling", "program": "dft", "known_error": "In our tests on 11 semiconductors with no atom heavier than tellurium, r²SCAN's split-off energies were typically 5% under the measured ones (in Carrier and Wei, arXiv:cond-mat/0403409), while its gaps are usually too narrow, and its spin splittings have had only one test against measurement (Sakano et al., arXiv:1205.3005)."}, "notes": ["The bands, and so the gap, were made self-consistent with spin–orbit coupling, with no atom moved.", "Coordinates of k are in the reciprocal axes of the conventional cell.", "The remaining notes are on the crystal's structure and ground state.", "r²SCAN puts Cu's and Ag's filled d levels too high, so such a compound's gap is typically 0.6 to 1.1 eV too narrow, and can close."], "values": {"r²SCAN_gap_without_the_coupling_eV": 1.8, "r²SCAN_gap_with_the_coupling_eV": 1.79, "valence_top_at": "near k = (0, 0.04, 0)", "conduction_bottom_at": "near k = (0.31, 0, 0)", "valence_spin_splitting_meV": 6, "valence_spin_splitting_coefficient_α_eV_Å": 0.08, "conduction_spin_splitting_meV": 2}, "structure": {"cell": {"a": 5.922, "b": 6.651, "c": 9.5}, "sites": [["Cu", "4a", 0.0876, 0.2397, 0.1295], ["C", "4a", 0.0841, 0.0665, 0.7953], ["N", "4a", 0.0013, 0.0905, 0.6674], ["H", "4a", 0.0951, 0.0618, 0.5801], ["H", "4a", 0.1578, 0.6436, 0.846], ["S", "4a", 0.0889, 0.6066, 0.5619], ["S", "4a", 0.14, 0.0183, 0.3152]], "relaxed_in": "r²SCAN", "starting_structure": "a calculated one from the Materials Project"}, "ground_state": {"method": "r²SCAN", "program": "dft", "energy_above_hull_meV_per_atom": 93, "magnetic_order": "none"}, "notes_on_the_results": {"notes": ["Without the coupling, neither edge is a threefold level that lies clear of the other bands, so no split-off energy is given.", "Spins at the valence edge: the band's two branches lie 6.2 meV apart. The edge lies 0.039 Å⁻¹ from Γ, where time reversal makes them meet, and 1.4 meV higher than the band there. Near Γ they part by 2αk, with a linear coefficient α of 0.08 eV Å along [0 1 0], 0.06 along [1 0 0], and next to nothing at right angles to both. The spins turn the opposite way to k as k goes round the point, in Dresselhaus's pattern. Their component along any one axis makes up at most 67% of their squared length, with each direction of k weighted by its splitting squared. Rashba's pattern makes up 0% of the spins' squared length, with the same weights.", "Spins at the conduction edge: the band's two branches lie 1.9 meV apart. The edge lies 0.199 Å⁻¹ from the zone-boundary point k = (0.5, 0, 0), where time reversal makes them meet, and 200 meV lower than the band there. That is more than the splitting, so the edge has been moved by something else, and no linear coefficient describes it."]}, "run_times": {"this_property": ["r²SCAN+SOC single point with band energies (28 atoms, 24 k-points, with a search for the band edges over many further k-points): 96 s on 16 vCPUs (AMD EPYC)."]}}